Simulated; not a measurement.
{"material": "amorphous SiO₂/largely crystalline HfO₂ with an oxide layer of 50% B and 50% Mo", "family": "dipole layers between amorphous silica and largely crystalline hafnia", "design": {"dopant": "Mo", "codopant": "B", "share": 50}, "added_cations_1e14_per_cm2": {"B": 3.63, "Mo": 3.63}, "method": "Learned potentials made this structure. NEP89 quenched the two films, and PET-MAD relaxed them, and then, with every mass set to 25 u, melted the middle of the stack at 5000 K, held it at 3200 K for 4.5 ps, cooled it to 1400 K in 9 ps and then to 100 K, and relaxed it. r²SCAN at 500 eV (PAW, Γ point, dipole correction) then relaxed it for up to 12 steps, towards 0.12 eV/Å. Atoms tagged 0 stayed where the potentials put them, and those tagged 2 moved as one body. The undoped stacks' and crystalline oxides' values were calculated beforehand in the DFT code, with the same PAW files. A threshold shift is the vacuum step of a blank, which is the same stack with a layer of HfO₂, less this stack's.", "check_against_measurements": "This method missed its check: for six elements, differences between mean shifts were 0.32 V off, where 0.25 was allowed and predicting no change gives 0.44. That supports a large change's direction, and not its size. The other quantities are unchecked. No measured shift was compared for B. No measured shift was compared for Mo.", "limits": "There is no silicon channel, gate metal or fixed charge, and the layer was put at the interface by hand. The potentials have no explicit long-range electrostatics. PET-MAD's energies favour large dipoles more than r²SCAN's do, so it probably exaggerates differences between layers. The slab's free faces can set its gap. The melt's height is fixed by an assumed volume for each oxide, which the added thickness mostly repeats.", "note": "This is one small glass. Its step scatters from glass to glass by 0.6 to 1.2 V, depending on the layer, so only the mean of many is a prediction. A state's shares are as the DFT code divides it among the atoms, and another division would give other shares.", "zero_of_the_shifts": "The blank only adds HfO₂ to HfO₂, which should shift nothing, yet its vacuum step lies 0.26 ± 0.05 V from that of the stack with no layer, for an unknown cause. So the zero of these shifts is unsure by about that much, and those from the blank were mostly more negative than the measured ones. This layer's mean shift is negative from the blank and positive from the stack with no layer, so the calculation doesn't show which way it moves a threshold.", "threshold_shift_of_all_cells_V": {"mean": -0.224, "standard_error": 0.072, "cells": 122, "mean_from_the_stack_with_no_layer": 0.048}, "r2SCAN": {"vacuum_step_hafnia_less_silica_eV": -1.507, "slab_gap_eV": 2.941, "highest_filled_state_shares": {"Si": 0.0, "O": 0.93, "Hf": 0.07, "B": 0.0, "Mo": 0.0}, "lowest_empty_state_shares": {"Si": 0.01, "O": 0.38, "Hf": 0.03, "B": 0.01, "Mo": 0.57}, "threshold_shift_V": 0.034, "largest_force_left_eV_per_angstrom": 0.12, "dopants": {"B": {"effective_coordination_number": 2.95, "oxygen_bond_angstrom": 1.368, "share_of_its_oxygens_on_Si": 0.09, "share_of_its_oxygens_on_Hf": 0.45}, "Mo": {"effective_coordination_number": 3.74, "oxygen_bond_angstrom": 1.777, "share_of_its_oxygens_on_Si": 0.12, "share_of_its_oxygens_on_Hf": 0.35}}, "Si_O_Si_bridges": 46, "oxygens_on_one_Si": 4, "O_O_bonds": 0}, "structure_from_the_learned_potentials": {"cell_angstrom": [10.5, 10.5, 30.0], "elements": "Si Si O O O O O Si O O Si O O O Si O O O Si O O Si Si O O O O Si O O O O Si O Si O Si O Si O O O O O Si O Si Si Si O O Si Si O O O O O O Si O O O O O Si O Si Si O Si O O O O Hf O Hf Hf Hf O O O O O O Hf Hf Hf O O O Hf Hf Hf O O O O O Hf O O O O Hf Hf O O Hf O Hf O O O Hf Hf O O O Hf Hf O O Hf O Hf Hf O Hf O Hf O O O O O O O O O O O O O O B O O O O O Mo B Mo B O O Mo O Mo O O O O B O O O O", "tags": "00011101010000001100100100011011000111101101111110000000010110110001011022212212211211211212211211212222111122221212121212111122212211111111222211111111111111111111111111", "positions_angstrom": [[7.484, 8.54, 6.357], [7.099, 0.85, 6.345], [1.597, 6.34, 6.014], [5.606, 8.119, 15.189], [5.472, 4.44, 12.451], [8.283, 0.218, 11.655], [4.735, 9.194, 9.023], [1.792, 8.973, 11.772], [6.748, 2.186, 5.479], [0.382, 0.92, 11.146], [2.865, 2.581, 6.482], [6.34, 3.605, 7.589], [8.898, 7.745, 6.403], [1.711, 3.65, 6.045], [1.023, 4.974, 6.656], [5.766, 0.5, 7.245], [3.891, 4.613, 14.756], [8.339, 4.929, 12.608], [5.43, 6.338, 6.12], [4.28, 2.982, 5.842], [6.579, 2.404, 11.206], [6.027, 9.98, 8.495], [9.657, 0.68, 8.175], [9.772, 5.282, 10.19], [5.428, 6.012, 7.735], [2.886, 7.628, 7.971], [1.308, 4.886, 8.258], [4.277, 5.208, 13.305], [1.65, 6.264, 10.414], [9.919, 5.189, 6.464], [6.68, 0.315, 9.677], [9.853, 3.149, 11.489], [6.574, 5.019, 8.372], [10.076, 2.051, 8.97], [5.82, 3.424, 6.048], [1.708, 3.038, 10.268], [6.786, 0.776, 11.209], [3.966, 1.805, 13.258], [1.743, 6.114, 12.028], [6.456, 7.503, 5.691], [3.567, 1.236, 10.552], [0.376, 5.429, 12.564], [7.07, 8.876, 7.905], [4.555, 8.566, 17.777], [5.732, 3.778, 10.97], [6.56, 4.774, 9.974], [9.692, 4.734, 11.711], [3.929, 0.67, 12.053], [9.737, 10.279, 10.985], [3.097, 2.569, 8.081], [2.08, 8.963, 5.885], [1.762, 10.338, 6.716], [2.645, 7.499, 6.367], [8.332, 1.097, 7.365], [2.472, 10.2, 8.159], [7.482, 9.965, 5.545], [10.321, 6.966, 8.415], [2.432, 8.799, 10.303], [4.007, 6.961, 5.677], [0.548, 5.85, 9.336], [2.773, 10.093, 12.459], [2.395, 1.121, 5.961], [9.492, 10.071, 9.375], [4.323, 3.62, 10.18], [0.201, 0.15, 7.045], [9.241, 6.435, 7.294], [7.943, 5.784, 7.985], [0.261, 2.343, 10.423], [3.154, 8.936, 8.893], [0.132, 9.094, 11.676], [3.171, 2.594, 9.712], [5.884, 4.93, 5.393], [5.649, 4.148, 22.591], [5.652, 7.648, 22.584], [8.177, 0.654, 22.785], [0.334, 7.728, 20.363], [8.174, 7.653, 22.782], [4.393, 0.648, 24.168], [5.272, 0.641, 20.404], [9.643, 4.15, 24.18], [2.923, 7.645, 22.775], [4.738, 6.762, 13.508], [7.448, 2.441, 13.937], [0.402, 0.661, 22.587], [6.796, 5.88, 20.938], [1.53, 5.919, 20.902], [4.394, 4.146, 24.174], [7.952, 2.312, 19.138], [4.759, 4.702, 16.589], [5.683, 2.4, 24.548], [9.484, 9.495, 20.695], [0.398, 4.148, 22.597], [9.643, 7.651, 24.169], [8.009, 6.013, 19.119], [0.292, 4.056, 20.55], [3.243, 2.394, 24.603], [3.276, 6.032, 17.159], [9.276, 7.706, 19.012], [0.434, 9.403, 24.531], [6.872, 0.629, 19.046], [1.811, 9.399, 23.064], [0.401, 7.647, 22.586], [2.927, 0.651, 22.778], [3.244, 9.396, 24.589], [6.711, 7.704, 19.055], [0.255, 0.559, 20.532], [5.507, 4.149, 20.443], [6.479, 4.755, 15.144], [8.493, 5.906, 24.602], [9.646, 0.652, 24.172], [5.654, 0.658, 22.589], [1.807, 2.398, 23.077], [6.078, 6.2, 17.17], [5.682, 9.399, 24.536], [7.38, 9.115, 17.154], [7.059, 5.901, 23.073], [2.907, 2.298, 19.062], [8.174, 4.151, 22.794], [9.506, 5.545, 20.336], [3.244, 5.901, 24.6], [2.72, 5.666, 19.088], [7.062, 9.403, 23.072], [1.592, 2.308, 20.935], [4.25, 2.54, 20.664], [5.35, 7.784, 20.59], [6.788, 2.452, 20.92], [4.392, 7.646, 24.163], [1.806, 5.895, 23.076], [8.496, 9.402, 24.6], [8.053, 9.376, 19.256], [0.433, 5.903, 24.548], [7.059, 2.402, 23.079], [8.769, 2.978, 17.441], [6.84, 9.372, 20.942], [1.449, 9.391, 20.888], [4.102, 0.835, 18.818], [6.942, 4.122, 18.992], [1.509, 4.069, 18.955], [4.96, 2.669, 16.088], [4.168, 4.02, 18.524], [8.495, 2.401, 24.607], [5.682, 5.9, 24.54], [0.435, 2.398, 24.551], [2.923, 4.147, 22.791], [1.966, 7.599, 12.611], [9.548, 2.433, 20.352], [8.931, 4.166, 16.836], [8.869, 5.354, 17.434], [0.682, 7.077, 15.987], [3.266, 7.744, 15.142], [1.814, 1.616, 14.809], [9.126, 4.139, 15.402], [5.981, 8.043, 16.991], [1.454, 1.703, 16.122], [7.772, 4.066, 14.196], [0.12, 0.909, 17.891], [1.63, 7.353, 18.7], [0.247, 1.283, 16.598], [2.072, 7.725, 16.667], [2.975, 5.15, 12.362], [3.739, 1.729, 15.148], [2.526, 2.214, 16.851], [9.46, 0.484, 18.534], [4.304, 9.379, 20.653], [5.492, 0.143, 12.0], [4.472, 7.559, 14.583], [4.302, 6.008, 20.278], [1.779, 9.383, 16.852], [4.169, 0.161, 15.492], [1.191, 1.023, 18.76]]}, "structure_after_r2SCAN": {"cell_angstrom": [10.5, 10.5, 30.0], "elements": "Si Si O O O O O Si O O Si O O O Si O O O Si O O Si Si O O O O Si O O O O Si O Si O Si O Si O O O O O Si O Si Si Si O O Si Si O O O O O O Si O O O O O Si O Si Si O Si O O O O Hf O Hf Hf Hf O O O O O O Hf Hf Hf O O O Hf Hf Hf O O O O O Hf O O O O Hf Hf O O Hf O Hf O O O Hf Hf O O O Hf Hf O O Hf O Hf Hf O Hf O Hf O O O O O O O O O O O O O O B O O O O O Mo B Mo B O O Mo O Mo O O O O B O O O O", "tags": "00011101010000001100100100011011000111101101111110000000010110110001011022212212211211211212211211212222111122221212121212111122212211111111222211111111111111111111111111", "positions_angstrom": [[7.484, 8.54, 6.357], [7.099, 0.85, 6.345], [1.597, 6.34, 6.014], [5.83, 8.034, 15.088], [5.52, 4.376, 12.402], [8.324, 0.184, 11.642], [4.735, 9.194, 9.023], [1.825, 8.961, 11.776], [6.748, 2.186, 5.479], [0.419, 0.888, 11.123], [2.865, 2.581, 6.482], [6.34, 3.605, 7.589], [8.898, 7.745, 6.403], [1.711, 3.65, 6.045], [1.023, 4.974, 6.656], [5.766, 0.5, 7.245], [4.034, 4.486, 14.695], [8.396, 4.856, 12.6], [5.43, 6.338, 6.12], [4.28, 2.982, 5.842], [6.627, 2.361, 11.164], [6.027, 9.98, 8.495], [9.657, 0.68, 8.175], [9.792, 5.272, 10.188], [5.428, 6.012, 7.735], [2.886, 7.628, 7.971], [1.308, 4.886, 8.258], [4.351, 5.14, 13.255], [1.668, 6.258, 10.411], [9.919, 5.189, 6.464], [6.728, 0.299, 9.653], [9.922, 3.129, 11.491], [6.574, 5.019, 8.372], [10.076, 2.051, 8.97], [5.82, 3.424, 6.048], [1.75, 3.002, 10.271], [6.832, 0.736, 11.189], [4.092, 1.825, 13.112], [1.787, 6.105, 12.022], [6.456, 7.503, 5.691], [3.61, 1.17, 10.479], [0.42, 5.416, 12.56], [7.07, 8.876, 7.905], [4.866, 8.453, 17.672], [5.775, 3.728, 10.933], [6.586, 4.756, 9.965], [9.749, 4.712, 11.7], [3.987, 0.63, 11.982], [9.773, 10.247, 10.974], [3.097, 2.569, 8.081], [2.08, 8.963, 5.885], [1.762, 10.338, 6.716], [2.645, 7.499, 6.367], [8.332, 1.097, 7.365], [2.472, 10.2, 8.159], [7.482, 9.965, 5.545], [10.321, 6.966, 8.415], [2.443, 8.78, 10.302], [4.007, 6.961, 5.677], [0.56, 5.854, 9.334], [2.82, 10.086, 12.438], [2.395, 1.121, 5.961], [9.521, 10.057, 9.364], [4.362, 3.569, 10.16], [0.201, 0.15, 7.045], [9.241, 6.435, 7.294], [7.943, 5.784, 7.985], [0.302, 2.314, 10.411], [3.154, 8.936, 8.893], [0.167, 9.069, 11.674], [3.203, 2.555, 9.698], [5.884, 4.93, 5.393], [5.997, 3.956, 22.475], [5.999, 7.456, 22.469], [8.524, 0.462, 22.67], [0.676, 7.58, 20.277], [8.522, 7.461, 22.666], [4.74, 0.456, 24.053], [5.61, 0.456, 20.282], [9.99, 3.958, 24.064], [3.27, 7.453, 22.66], [4.875, 6.669, 13.461], [7.521, 2.298, 13.819], [0.75, 0.469, 22.471], [7.118, 5.699, 20.812], [1.818, 5.731, 20.792], [4.742, 3.954, 24.058], [8.298, 2.145, 19.074], [4.974, 4.568, 16.49], [6.03, 2.208, 24.432], [9.835, 9.311, 20.58], [0.746, 3.956, 22.482], [9.99, 7.459, 24.053], [8.305, 5.815, 18.971], [0.618, 3.827, 20.44], [3.591, 2.202, 24.487], [3.506, 5.899, 17.075], [9.594, 7.48, 18.965], [0.782, 9.211, 24.416], [7.229, 0.457, 18.953], [2.159, 9.207, 22.948], [0.748, 7.455, 22.471], [3.274, 0.459, 22.662], [3.592, 9.204, 24.474], [7.027, 7.525, 18.911], [0.601, 0.37, 20.416], [5.823, 3.976, 20.328], [6.665, 4.612, 15.078], [8.841, 5.714, 24.486], [9.994, 0.46, 24.056], [6.001, 0.466, 22.473], [2.154, 2.206, 22.961], [6.278, 6.061, 17.052], [6.03, 9.207, 24.42], [7.695, 8.949, 17.046], [7.406, 5.709, 22.958], [3.238, 2.117, 18.946], [8.522, 3.959, 22.678], [9.761, 5.188, 20.134], [3.592, 5.709, 24.484], [3.014, 5.495, 19.004], [7.409, 9.211, 22.956], [1.95, 2.102, 20.817], [4.59, 2.356, 20.549], [5.696, 7.594, 20.474], [7.132, 2.289, 20.816], [4.739, 7.454, 24.048], [2.154, 5.703, 22.96], [8.843, 9.21, 24.484], [8.392, 9.184, 19.129], [0.781, 5.711, 24.432], [7.406, 2.21, 22.963], [9.243, 2.878, 17.47], [7.196, 9.163, 20.822], [1.807, 9.205, 20.772], [4.446, 0.658, 18.696], [7.224, 3.92, 18.852], [1.836, 3.886, 18.856], [5.217, 2.549, 15.96], [4.455, 3.867, 18.425], [8.842, 2.209, 24.492], [6.03, 5.708, 24.425], [0.782, 2.206, 24.435], [3.271, 3.955, 22.675], [2.017, 7.586, 12.614], [9.885, 2.184, 20.301], [9.24, 4.005, 16.734], [9.079, 5.239, 17.216], [0.906, 6.966, 15.93], [3.481, 7.698, 15.112], [2.015, 1.669, 14.684], [9.336, 3.842, 15.301], [6.271, 7.906, 16.874], [1.699, 1.646, 16.005], [7.938, 3.892, 14.145], [0.455, 0.72, 17.773], [1.928, 7.197, 18.625], [0.538, 1.131, 16.489], [2.295, 7.604, 16.617], [3.015, 5.14, 12.361], [3.949, 1.692, 15.001], [2.797, 2.109, 16.739], [9.811, 0.266, 18.418], [4.656, 9.194, 20.548], [5.537, 0.067, 11.945], [4.672, 7.492, 14.524], [4.612, 5.833, 20.181], [1.969, 9.25, 16.853], [4.334, 0.093, 15.246], [1.525, 0.853, 18.639]]}, "run_times": ["melt and quench of 2 cells with the learned potential PET-MAD, 64 runs (170 atoms): 2,168 to 5,358 s each on 4 vCPUs (AMD EPYC, Intel Xeon).", "r²SCAN relaxation, 128 runs (170 atoms): 112 to 1,341 s each on 16 vCPUs (AMD EPYC, Intel Xeon).", "HSE06 single point, 4 runs (170 atoms): 652 to 922 s each on 16 vCPUs (AMD EPYC, Intel Xeon)."]}